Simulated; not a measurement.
{"formula": "Zr5CuSn3", "space_group": "P6_3/mcm", "property": "surface energy and work function", "of": {"face": "(1 0 -1 0)", "termination": "Sn, with Zr at 0.40 Å beneath it as cut"}, "method": {"name": "r²SCAN on a slab", "program": "dft", "known_error": "In our r²SCAN tests, work functions were 0.2 eV too low on average and up to 0.7 (37 faces of 16 crystals), and five elements' mean surface energies within 21% of measurement; compounds' are untested."}, "notes": ["The surface stress is rough: in our test on one face of a metal, it went from 0.8 to 1.9 N/m with the mesh and the thickness.", "The cut breaks 23.6 Zr–Sn (3.04 to 3.06 Å), 15.8 Zr–Zr (3.56 Å) and 7.9 Sn–Sn (3.53 Å) bonds per nm², for the two new faces together.", "The slab is bare and stoichiometric. A learned potential (PET-OMat) chose its cut and starting positions, from which r²SCAN relaxed it. A reconstruction may have been missed, and no other thickness was tried.", "The values leave out spin–orbit coupling."], "values": {"surface_energy_J_per_m2": 1.44, "work_function_eV": 4.32, "tensile_surface_stress_averaged_over_directions_N_per_m": 2.8, "outer_atoms_move_out_from_slab_middle_A": {"Sn": 0.03}}, "structure": {"cell": {"a": 8.651, "c": 5.869}, "sites": [["Zr", "4d", "1/3", "2/3", 0], ["Zr", "6g", 0.2616, 0, 0.25], ["Cu", "2b", 0, 0, 0], ["Sn", "6g", 0.6136, 0, 0.25]], "relaxed_in": "r²SCAN", "starting_structure": "a calculated one from the Materials Project", "slab": {"atoms": 36, "thickness_A": 15.0, "surface_cell": {"a": 5.87, "b": 8.65, "gamma": 90.0}}}, "ground_state": {"method": "r²SCAN", "program": "dft", "energy_above_hull_meV_per_atom": 0, "magnetic_order": "none"}, "run_times": {"this_property": ["The learned potential PET-OMat, first guess at the structure, which DFT may not use (18 atoms): 10 s on 4 vCPUs (Intel Xeon).", "The learned potential PET-OMat, screening and relaxations of candidate slabs, 3 runs (at most 112 atoms): from 58 s (1 face) to 4.6 min (11 faces) on 16 vCPUs, summing to 7.4 min.", "r²SCAN relaxation in a fixed cell (36 atoms, 35 k-points, cell with vacuum, 6 steps): 2.9 min on 4 vCPUs (Intel Xeon 6975P-C).", "r²SCAN relaxation in a fixed cell, 5 runs (cell with vacuum): from 51 s (36 atoms, 25 k-points, 6 steps) to 9.3 min (108 atoms, 12 k-points, 8 steps) on 16 vCPUs (Intel Xeon), summing to 27 min.", "r²SCAN single point, 8 runs: from 16 s (18 atoms, 588 k-points) to 6.8 min (108 atoms, 24 k-points, cell with vacuum) on 16 vCPUs, summing to 20 min.", "r²SCAN single point (18 atoms, 630 k-points): 2.9 min on 4 vCPUs (Intel Xeon Platinum 8488C).", "r²SCAN single point (36 atoms, 336 k-points): 6 s on one H100 GPU.", "Together these used 15 vCPU-hours and 6 s of an H100.", "These runs were for 6 cuts of its faces together."]}}